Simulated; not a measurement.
{"formula": "ScNbPd2Sn2", "space_group": "Pmn2_1", "property": "Bader charges", "method": {"name": "r²SCAN, with Bader's analysis of the density", "program": "our DFT code", "known_error": "In our tests on over 100 crystals, our DFT code's and VASP's mean charges of an element differed by 0.01 e in the median, and by about 0.3 e at most, in perchlorates, where our DFT code's match a calculation with all the electrons."}, "notes": ["Sites are numbered by element in the order of the structure's list, and are given only where an element's atoms differ by 0.05 e or more.", "A Bader charge is not an oxidation state: in a salt it's usually smaller, and in an alloy it also counts how the atoms share the space.", "Our own script averages the atoms' charges, and gives any maximum of the density on a bond between two like atoms of a non-metal or metalloid to those atoms.", "The values leave out spin–orbit coupling.", "The remaining notes are on the crystal's structure and ground state.", "In an intermetallic compound, boride, carbide or silicide of a transition metal, the gap in r²SCAN can be too wide as well as too narrow."], "caution": "The crystal's structure or ground state is in some doubt; see the notes after the results.", "structure": {"cell": {"a": 4.429, "b": 8.897, "c": 6.283}, "sites": [["Sc", "2a", 0, 0.1219, 0], ["Nb", "2a", 0, 0.6265, 0.0069], ["Pd", "2a", 0, 0.3834, 0.2615], ["Pd", "2a", 0, 0.8659, 0.2456], ["Sn", "2a", 0, 0.1254, 0.4949], ["Sn", "2a", 0, 0.6259, 0.5109]], "relaxed_in": "r²SCAN", "starting_structure": "a calculated one from the Open Quantum Materials Database"}, "values": {"mean_charges_e": {"Sc": 1.61, "Nb": 1.29, "Pd": -1.37, "Sn": -0.08}, "charges_of_unlike_sites_e": {"Pd1": -1.32, "Pd2": -1.41, "Sn1": -0.16, "Sn2": -0.01}, "mean_basin_volumes_Å3": {"Sc": 11.7, "Nb": 16.4, "Pd": 23.0, "Sn": 24.8}}, "ground_state": {"method": "r²SCAN", "program": "our DFT code", "energy_above_hull_meV_per_atom": 12, "magnetic_order": "none"}, "notes_on_the_results": {"notes": ["The remaining notes are on the crystal's structure and ground state.", "The crystal lies 12 meV per atom above another structure of this formula, one from our own calculations in space group I-42d."]}, "run_times": {"this_property": ["Our DFT code, r²SCAN single point with Bader charges (12 atoms, 144 k-points): 56 s on 4 vCPUs (AMD EPYC)."]}}